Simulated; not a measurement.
{"material": "A free film of polar orthorhombic (Pca2₁) HfO2 with (101) faces, 8 layers of cations thick, at its crystal's own lattice, with 3 × (HCl taken up) on each face of the cell", "series": ["A free film of polar orthorhombic (Pca2₁) HfO2 with (101) faces, 8 layers of cations thick, at its crystal's own lattice, with both faces ended alike. What changes is the ending.", "A free film of HfO2 with faces that come from the fluorite cube's {110}, 8 layers of cations thick, at its crystal's own lattice, with 3 × (HCl taken up) on each face of the cell. What changes is the phase and its face.", "A free film of polar orthorhombic (Pca2₁) HfO2 with (101) faces, 8 layers of cations thick, at its crystal's own lattice, with n × (HCl taken up) on each face of the cell. What changes is the number n.", "A free film of a compound in the phase polar orthorhombic (Pca2₁) with (101) faces, 8 layers of cations thick, at its crystal's own lattice, with 3 × (HCl taken up) on each face of the cell. What changes is the compound."], "method": "Plane-wave PAW DFT in VASP 6.6.1, with static nuclei and a 600 eV cutoff, on a neutral periodic film of Hf16O32Cl6H6 with 14 Å of vacuum and a dipole correction. It was cut from the crystal's r²SCAN+rVV10 structure (indexed on a cell of 5.225, 5.015 and 5.038 Å at 90.0°, 90.0° and 90.0°), with a face of 5.015 × 7.258 Å at 90.0°. Energies are on a 2×1 k-mesh that is shifted off Γ. Levels are on a 2×2 one with Γ, which can miss a band's edge, and so are HSE06's energies, as differences from r²SCAN+rVV10's. One-shot HSE06 is HSE06's energy and levels on r²SCAN+rVV10's orbitals, without self-consistency. There is no vibrational energy, substrate or electrode. The learned potential PET-MAD, with an electrostatic term of ours, relaxed 1765 arrangements of a face on 2 cuts of the crystal, with the inside held, and then 106 whole films. It also relaxed 9 starts made from the forms that like films take at another thickness or strain, in a smaller cell or in a like compound. This film comes from such a start. With steps from PET-MAD, r²SCAN+rVV10 relaxed 10 structures, and this is the lowest that keeps the phase. The others ended -0.10, -0.11, -0.16, -0.16, +0.17, -0.22, +0.70, -0.93 and +0.95 eV from it. One that only DFT keeps may have little or no barrier against leaving its phase. No larger cell was searched, and no other phase unless this film or a like one fell into it. Every atom was free, with no symmetry. The other functionals' values are single points on that structure and on its crystal's. By our own marks, a film keeps its phase if at most a twentieth of its middle layers' bonds break, as few are new, and as vectors they lie within 0.35 Å of the crystal's on average. A bond that moves by over 1.2 Å counts as broken.", "known_errors": ["We have no measured energy for this sort of ending.", "The crystals' ionisation energies in HSE06, one-shot or self-consistent, against 9 from photoemission on oxides and GaN: 7% off on average (our mark is 10%), and 3 are too large in size; the changes between them are 71% off (mark 50%), and 24 of 27 go the right way. This missed our marks.", "A search with twice the effort, from another seed, found a lower form, by over 0.02 J/m², in 3 of 34 films with an ending or moved ions that keep their phase. The largest gain was 0.09 J/m², or 8% of their mean surface energy.", "The records give the forms so found, but a film with no such start may have missed as much.", "With hydrogen on the faces, the levels depend on which of several nearly tied arrangements is lowest. In 33 of our first 94 watered films with several forms, those within 0.1 eV of each other differed by over 0.5 eV in the vacuum's step, and by up to 1.9 eV, or 30% of an ionisation energy.", "In PBEsol, Quantum ESPRESSO's energies for each area differ from VASP's by 1.1% on average, in 82 of our bare films.", "On average over the 348 of our bare HfO2 films that had both, one-shot HSE06 differs from self-consistent HSE06 by 0.3% in the energy for each area, +0.05 eV (+0.6%) in the ionisation energy and +0.13 eV (+2.5%) in the gap.", "Another code, our DFT code, with its own PAW files, puts the polar, antipolar and tetragonal crystals' r²SCAN+rVV10 energies over the monoclinic's within 2.1 meV per cation of VASP's, and within 3.5%."], "doubts": ["Some of these results are doubtful; see the notes after them."], "thickness_at_the_crystal's_density_nm": 1.45, "r²SCAN+rVV10_phase": "Of the 73 bonds that its middle has as cut, it has broken 0, and it has made 0 new. As vectors they lie 0.21 Å from the crystal's. The coordination there is 6.5. So it keeps its phase. It is only metastable, as another film that was found lies 0.93 eV a cell (58 meV per cation) lower in r²SCAN+rVV10, at the same lattice. Of the 81 bonds that that one's middle has as cut, it has broken 15, and it has made 9 new. As vectors they lie 0.70 Å from the crystal's. The coordination there is 6.7. So it has left its phase, as it was cut. Of the compound's crystals that we calculated, each turned and strained to fit, the nearest to its middle is polar orthorhombic (Pca2₁), with the atoms a root-mean-square 0.10 Å off, and the next is rhombohedral (R3), at 0.28 Å. So it may be the same phase turned or shifted.", "energies": {"about": "The film's energy over that of its crystal and the gases, for the area of its two faces, so it's their mean. The cell takes up 6 HCl, as free molecules at 0 K.", "excess_energy_J_per_m2": {"r²SCAN+rVV10": -0.014, "r²SCAN": -0.036, "PBEsol": -0.071, "LDA": -0.291, "one-shot HSE06": -0.004}, "the_compound's_usual_phase": "monoclinic (P2₁/c)", "the_film's_energy_over_that_phase's_crystal_and_the_gases_meV_per_cation": {"r²SCAN+rVV10": 40.8, "r²SCAN": 51.6, "PBEsol": 39.9, "LDA": -34.2, "one-shot HSE06": 70.8}, "its_own_crystal's_part_of_that_meV_per_cation": {"r²SCAN+rVV10": 44.8, "r²SCAN": 61.7, "PBEsol": 60.0, "LDA": 48.6, "one-shot HSE06": 71.9}, "coverage": "8.24 × (HCl taken up) per nm²", "energy_of_the_change_from_the_bare_film_eV": {"for": "each (HCl taken up)", "r²SCAN+rVV10": -1.805, "r²SCAN": -1.616, "PBEsol": -1.545, "LDA": -1.891, "one-shot HSE06": -1.465, "methods_agree_on_the_sign": "yes"}}, "r²SCAN+rVV10_stress": {"about": "The film's stress beyond its crystal's, as the mean of its two faces. It's positive where a face would shrink, and x is along the cell's first axis.", "excess_stress_N_per_m": {"xx": -2.62, "yy": -1.64, "xy": 0.61}}, "r²SCAN+rVV10_polarisation": {"the_crystal's_bound_charge_by_formal_charges": "0.91 e on each face of the cell (40 μC/cm²), positive on the bottom", "cations'_mean_shift_against_the_anions_along_x_y_and_the_normal_A": {"in_the_crystal": [0.0, -0.199, -0.207], "in_the_film's_middle": [-0.036, -0.153, -0.06]}, "about_that_shift": "The film's is the crystal's, plus the mean change in each middle cation's offset from the centre of the 8 anions that are its nearest in the unstrained crystal.", "that_shift_in_the_middle_along_the_crystal's_as_percent_of_it": 52}, "levels_eV": {"the_top's_vacuum_over_the_bottom's": {"r²SCAN+rVV10": 1.77, "r²SCAN": 1.78, "PBEsol": 1.6, "LDA": 1.58}, "about_the_edges": "Against the vacuum beside each face. The film's own edges are its last filled and first empty levels, wherever in the film they lie. The crystal's edges are those of the bulk, placed by the mean potential at the middle layers' cations, so they leave out surface states and confinement.", "the_film's_own_edges": {"r²SCAN+rVV10": {"top": {"ionisation_energy": 8.32, "electron_affinity": 5.49}, "bottom": {"ionisation_energy": 6.55, "electron_affinity": 3.72}, "gap": 2.83}, "one-shot HSE06": {"top": {"ionisation_energy": 8.97, "electron_affinity": 5.01}, "bottom": {"ionisation_energy": 7.2, "electron_affinity": 3.24}, "gap": 3.96}}, "the_crystal's_edges": {"r²SCAN+rVV10": {"top": {"ionisation_energy": 9.37, "electron_affinity": 4.45}, "bottom": {"ionisation_energy": 7.6, "electron_affinity": 2.69}, "gap": 4.91}, "one-shot HSE06": {"top": {"ionisation_energy": 10.12, "electron_affinity": 3.96}, "bottom": {"ionisation_energy": 8.35, "electron_affinity": 2.2}, "gap": 6.15}}, "change_in_the_crystal's_ionisation_energy_from_the_bare_film_as_the_faces'_mean": {"r²SCAN+rVV10": 1.7, "one-shot HSE06": 1.7, "methods_agree_on_the_sign": "yes"}}, "r²SCAN+rVV10_structure": {"about": "Coordinations are Hoppe's effective ones, with their weighted bond lengths. An anion's charge is Bader's, with its hydrogens'. A face's anions are those down to 1.2 Å under its outer layer of cations.", "space_group_within_0.05_A": "P1", "its_cut_leaves_two_like_faces": false, "the_crystal": {"coordination": 6.8, "bond_A": 2.131, "bader_charge_e": 2.66, "anions": ["4 O on 3 cations at 2.10 Å, -1.32 e", "4 O on 4 cations at 2.17 Å, -1.34 e"]}, "layers_of_cations_from_the_top": {"coordination": [6.3, 6.2, 6.3, 6.5, 6.5, 6.5, 6.7, 5.8], "bond_A": [2.183, 2.131, 2.127, 2.118, 2.121, 2.119, 2.139, 2.159], "bader_charge_e": [2.63, 2.65, 2.66, 2.66, 2.67, 2.66, 2.66, 2.61]}, "each_face's_anions_and_any_foreign_ones_inside": {"top": ["2 Cl on 1 cation at 2.41 Å, -0.63 e", "1 Cl on 2 cations at 2.75 Å, -0.70 e", "1 O on 4 cations at 2.19 Å, -1.33 e", "3 OH on 2 cations at 2.13 Å, -0.67 e"], "bottom": ["2 Cl on 1 cation at 2.63 Å, -0.67 e", "1 Cl on 2 cations at 2.61 Å, -0.66 e", "1 O on 3 cations at 2.08 Å, -1.30 e", "1 O on 4 cations at 2.19 Å, -1.34 e", "2 OH on 2 cations at 2.09 Å, -0.67 e", "1 OH on 3 cations at 2.26 Å, -0.71 e"]}, "cell_A": [[5.015, 0.0, 0.0], [0.0, 7.258, 0.0], [0.0, 0.0, 33.2]], "fractional_positions": {"Cl": "0.5667 0.3602 0.7888; 0.0948 0.6651 0.7759; 0.1164 0.8802 0.6876; 0.0443 0.4529 0.2620; 0.5704 0.7933 0.2558; 0.0874 0.0510 0.2112", "H": "0.7533 0.7128 0.7417; 0.8808 0.3175 0.7393; 0.4927 0.1071 0.7286; 0.3329 0.5207 0.3022; 0.0899 0.7206 0.2816; 0.6260 0.3167 0.2492", "Hf": "0.3444 0.4717 0.7297; 0.7405 0.2650 0.6612; 0.7021 0.7369 0.6590; 0.2384 0.4754 0.6093; 0.2833 0.9970 0.6048; 0.7464 0.7313 0.5550; 0.7312 0.2606 0.5460; 0.2531 0.9913 0.4995; 0.2597 0.5225 0.4931; 0.7287 0.2449 0.4432; 0.7229 0.7815 0.4366; 0.2547 0.5042 0.3897; 0.2648 0.0379 0.3803; 0.7230 0.7676 0.3335; 0.7445 0.3011 0.3290; 0.2703 0.0557 0.2763", "O": "0.6192 0.6912 0.7205; 0.9808 0.3419 0.7145; 0.4922 0.2115 0.7107; 0.4453 0.4863 0.6674; 0.5968 0.0047 0.6466; 0.9250 0.5185 0.6459; 0.0776 0.2076 0.6283; 0.4693 0.7148 0.6069; 0.9710 0.8122 0.6019; 0.5399 0.2789 0.6011; 0.9706 0.4746 0.5637; 0.5366 0.9834 0.5528; 0.0602 0.0925 0.5487; 0.4874 0.5135 0.5433; 0.0478 0.7460 0.5139; 0.4677 0.2384 0.4958; 0.9446 0.3472 0.4898; 0.5211 0.7743 0.4897; 0.9349 0.0024 0.4599; 0.5218 0.5009 0.4412; 0.0508 0.6186 0.4361; 0.4579 0.0257 0.4342; 0.0468 0.2611 0.4031; 0.4590 0.7586 0.3840; 0.5307 0.2839 0.3810; 0.9258 0.8879 0.3805; 0.9286 0.5337 0.3517; 0.5372 0.0230 0.3296; 0.0855 0.1624 0.3250; 0.4605 0.5301 0.3248; 0.0715 0.8262 0.3001; 0.5797 0.2405 0.2720"}}, "notes_on_the_results": {"doubts": ["By formal charges, the crystal's polarisation and any moved ions leave over 11 μC/cm² on each face. So its energy and stress include those of the field and the changed polarisation throughout it, and aren't its faces' own.", "Any faces with which it leaves its phase are passed over, so its faces needn't be those that it has at other thicknesses.", "It lies on another cut of the crystal than the one that breaks the fewest bonds, on which it ended higher or left its phase. Its cut leaves part of a rumpled layer on each face, so each of its layers here joins parts of two. Like films may lie on either cut, and a difference between them can be mainly due to that.", "The bare film that its change counts from lies on another cut of the crystal, so that change includes rearranging the film from one cut to the other.", "The bare film that its change counts from is only metastable, 0.27 J/m² over one that has left the phase, in r²SCAN+rVV10.", "No barrier towards the lower film was calculated, so this one may only rest on a shoulder on the way there."]}, "run_times": ["a crystal's r²SCAN+rVV10 relaxation in VASP, with steps from PET-MAD, 6 runs (12 atoms): 264 to 519 s each on 8 vCPUs (AMD EPYC).", "a search of the faces with the learned potential PET-MAD, 6 runs (48 to 60 atoms): 256 to 837 s each on 16 vCPUs (AMD EPYC, Intel Xeon).", "a film's r²SCAN+rVV10 relaxation in VASP, with steps from PET-MAD, 15 runs (48 to 60 atoms): 435 to 2,171 s each on 16 vCPUs (AMD EPYC, Intel Xeon).", "relaxations with the learned potential PET-MAD, 9 runs (48 to 60 atoms): 37 to 105 s each on 8 vCPUs (AMD EPYC, Intel Xeon).", "a film's single points in VASP, in r²SCAN+rVV10, r²SCAN, PBEsol and the LDA, with Bader's charges by critic2, 2 runs (48 to 60 atoms): 699 to 1,158 s each on 16 vCPUs (AMD EPYC).", "a film's one-shot HSE06 single point in VASP, after one in r²SCAN+rVV10, 2 runs (48 to 60 atoms): 461 to 1,246 s each on 16 vCPUs (AMD EPYC, Intel Xeon).", "a crystal's single points in VASP, in r²SCAN+rVV10, r²SCAN, PBEsol and the LDA, with Bader's charges by critic2, 2 runs (12 atoms): 183 to 257 s each on 8 vCPUs (AMD EPYC).", "a crystal's one-shot HSE06 single point in VASP, after one in r²SCAN+rVV10, 3 runs (12 atoms): 124 to 227 s each on 8 vCPUs (AMD EPYC).", "a crystal's r²SCAN+rVV10 relaxation in VASP, with steps from PET-MAD, 3 runs (12 to 24 atoms): 415 to 482 s each on 16 vCPUs (AMD EPYC).", "a crystal's single points in VASP, in r²SCAN+rVV10, r²SCAN, PBEsol and the LDA, with Bader's charges by critic2 (12 atoms): 176 s on 16 vCPUs (AMD EPYC).", "a film's HSE06 single point in VASP, after one in r²SCAN+rVV10 (48 atoms): 3,034 s on 32 vCPUs (Intel Xeon).", "a crystal's HSE06 single point in VASP, after one in r²SCAN+rVV10 (12 atoms): 751 s on 32 vCPUs (AMD EPYC).", "a molecule's r²SCAN+rVV10 relaxation in VASP, and its single points in the other functionals (2 atoms): 239 s on 16 vCPUs (AMD EPYC)."]}